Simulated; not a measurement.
{"formula": "NaVO3", "space_group": "C2/c", "property": "Seebeck coefficient against doping and temperature", "of": {"carriers": "electrons"}, "method": {"name": "Boltzmann equation at a constant relaxation time, on r²SCAN's bands with spin–orbit coupling", "program": "The DFT code and BoltzTraP2 26.3.1", "known_error": "In our only tests with gaps over 1 eV in r²SCAN, on three oxides and TiCoSb, whose gaps reach 2.2 eV, it fell short of all 14 measured coefficients, typically by a third."}, "notes": ["BoltzTraP2 interpolated the bands from 136 k-points that symmetry leaves distinct, and misses further points near the edges by about 3 meV.", "Each mass is that of one parabolic band with as many electrons and the same conductivity or Seebeck coefficient.", "While one sign of carrier conducts, the coefficient depends on how the relaxation time changes with energy, and not on its length. The second set of values has scattering in proportion to the density of states, which in doped crystals missed measurements by more, nearly always falling short, and sometimes had the wrong sign.", "Doping only moves the Fermi level in the static crystal's bands, which is crude at 10²¹ per cm³. Phonon drag and polarons are left out, and whether the crystal can be so doped or so heated isn't calculated.", "The remaining notes are on the crystal's structure and ground state.", "A measured crystal that otherwise matches it is reported with a distortion to a lower symmetry, which the calculated one lacks.", "In a chromate or an alkali metal's vanadate, the gap in r²SCAN can be too wide, as four were by 15 to 23% in our tests."], "caution": "Some of these results are doubtful; see the notes after them.", "values": {"net_doping_per_cm3": [1e+18, 1e+19, 1e+20, 1e+21], "seebeck_coefficient_microvolt_per_K": {"300 K": [-860, -661, -463, -264], "600 K": [-892, -694, -495, -295], "900 K": [-913, -714, -516, -316]}, "seebeck_coefficient_with_scattering_by_density_of_states_microvolt_per_K": {"300 K": [-894, -696, -499, -309], "600 K": [-965, -767, -569, -370], "900 K": [-974, -776, -578, -377]}, "seebeck_coefficient_by_axis_microvolt_per_K": {"best conducting": {"300 K": [-866, -668, -470, -270], "600 K": [-898, -699, -501, -301], "900 K": [-918, -720, -521, -322]}, "second": {"300 K": [-841, -643, -444, -246], "600 K": [-873, -675, -476, -276], "900 K": [-884, -686, -487, -287]}, "third": {"300 K": [-813, -615, -416, -216], "600 K": [-843, -645, -446, -246], "900 K": [-857, -658, -460, -259]}}, "conductivity_over_relaxation_time_1e18_per_ohm_m_s": {"300 K": [0.0021, 0.021, 0.21, 2.0], "600 K": [0.0018, 0.018, 0.18, 1.8], "900 K": [0.0017, 0.017, 0.17, 1.7]}, "conductivity_over_relaxation_time_by_axis_1e18_per_ohm_m_s": {"best conducting": {"300 K": [0.0051, 0.051, 0.5, 5.0], "600 K": [0.0046, 0.046, 0.46, 4.6], "900 K": [0.0046, 0.046, 0.46, 4.6]}, "second": {"300 K": [0.00063, 0.0063, 0.063, 0.6], "600 K": [0.00048, 0.0048, 0.048, 0.47], "900 K": [0.00042, 0.0042, 0.042, 0.41]}, "third": {"300 K": [0.00052, 0.0052, 0.052, 0.48], "600 K": [0.00031, 0.0031, 0.031, 0.3], "900 K": [0.00024, 0.0024, 0.024, 0.23]}}, "fermi_level_above_the_conduction_band_bottom_eV": {"300 K": [-0.21, -0.15, -0.08, -0.02], "600 K": [-0.45, -0.33, -0.21, -0.08], "900 K": [-0.69, -0.52, -0.34, -0.15]}, "conductivity_mass_in_electron_masses": {"300 K": [14, 14, 14, 14], "600 K": [16, 16, 16, 16], "900 K": [16, 16, 16, 16]}, "seebeck_mass_in_electron_masses": {"300 K": [17, 17, 17, 16], "600 K": [11, 11, 11, 11], "900 K": [8.6, 8.6, 8.5, 8.3]}, "highest_power_factor_over_relaxation_time_1e10_W_per_m_K2_s": {"300 K": 14, "600 K": 16, "900 K": 17}, "doping_at_that_power_factor_per_cm3": {"300 K": 1e+21, "600 K": 1e+21, "900 K": 1e+21}, "seebeck_coefficient_at_that_power_factor_microvolt_per_K": {"300 K": -264, "600 K": -295, "900 K": -316}, "gap_of_these_bands_eV": 3.62}, "structure": {"cell": {"a": 10.615, "b": 9.424, "c": 5.877, "beta": 109.62}, "sites": [["Na", "4e", 0, 0.088, 0.25], ["Na", "4e", 0, 0.7159, 0.25], ["V", "8f", 0.2078, 0.4102, 0.2327], ["O", "8f", 0.1276, 0.1001, 0.6662], ["O", "8f", 0.1434, 0.2513, 0.1738], ["O", "8f", 0.1476, 0.4967, 0.4498]], "relaxed_in": "r²SCAN", "starting_structure": "a measured one from the Crystallography Open Database"}, "ground_state": {"method": "r²SCAN", "program": "dft", "energy_above_hull_meV_per_atom": 0, "magnetic_order": "none"}, "notes_on_the_results": {"notes": ["The electrons are so heavy that they may hop rather than move in bands, which the calculation assumes.", "The bands have a gap of 3.62 eV, against a gap of 3.62 eV without spin–orbit coupling.", "Within 0.3 eV of their bottom, the conduction bands have minima at the zone-boundary point k = (1, 0, 0) (one valley), at a point near k = (0.97, 0.17, −0.26) (2 valleys, 0.02 eV higher) and at a point near k = (0, 0.5, 0.5) (2 valleys, shared by 2 bands, 0.16 eV higher). Here k is in the reciprocal axes of the conventional cell. Valleys with a barrier of under 15 meV between them count as one.", "The values without an axis are for grains of all orientations side by side. In so low a symmetry the axes are the conductivity's principal ones, which are found anew at each doping and temperature. It can conduct under 5% as well along the third as it does at best, so the coefficient there is of little use.", "The highest power factor is sought among the dopings of 10¹⁷ to 10²¹ per cm³ that give the coefficient the carriers' own sign, and leave the Fermi level within 0.5 eV of the gap. At 300, 600 and 900 K it is still rising at one of those limits.", "The remaining notes are on the crystal's structure and ground state.", "The crystal's relaxation began in space group Cc with 20 atoms in the primitive cell, and ended within 0.03 Å of the higher symmetry of space group C2/c."]}, "run_times": {"this_property": ["r²SCAN+SOC single point with band energies, 2 runs (20 atoms, 36 k-points): 23 s (bands at 46 k-points) and 50 s (bands at 130 k-points) on 16 vCPUs (AMD EPYC).", "BoltzTraP2, band interpolation and Boltzmann transport (20 atoms, 21 bands, 136 irreducible k-points): 10 s on 4 vCPUs (AMD EPYC).", "BoltzTraP2, band interpolation and search for valleys (20 atoms, 21 bands, 136 irreducible k-points): 4 s on 4 vCPUs (AMD EPYC).", "Together these used 20 vCPU-minutes."]}}